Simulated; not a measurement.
{"formula": "La2Ni2Ag", "space_group": "P4/mbm", "property": "optical response and colour of a metal", "method": {"name": "r²SCAN", "program": "dft", "known_error": "In our tests on 21 metals, its reflectance near 633 nm missed the measured one by 4 percentage points in the median, but by 19 to 28 in copper, TiN and AuAl₂, and in an earlier test by 38 in VN."}, "notes": ["The spectrum is that of independent particles, without local fields or spin–orbit coupling. The free electrons' damping isn't calculated, but taken as 0.1 eV. The transitions between bands are smeared by 0.1 eV, and their lifetimes, which would smooth peaks and dips, are left out.", "A reflectance is a flat surface's at normal incidence, and the colour is that of its mirror reflection in daylight. They and ε are means over polarisations. The film is free-standing and has that mean ε, and the sunlight is AM1.5G. The sphere is far smaller than the wavelength, and a value for a range is a mean over photon energy.", "r²SCAN puts the filled d bands of Ag too high, so any transitions from them begin too low, in a true metal by some tenths of an eV. r²SCAN misplaces the f levels of La, so the transitions from or to them are unreliable.", "The lowest plasmon is taken as the first energy at which ε₁ rises through zero with an ε₂ under 2, or under 5 if that zero is sharp. The strongest peak of energy loss can lie far higher. Over 8 eV ε₁ often grazes zero, so the plasmon can be many eV wide, and another zero could have counted. Its energy hasn't been tested against measurement."], "structure": {"cell": {"a": 7.537, "c": 3.818}, "sites": [["La", "4g", 0.1796, 0.6796, 0], ["Ni", "4h", 0.3846, 0.8846, 0.5], ["Ag", "2b", 0, 0, 0.5]], "relaxed_in": "r²SCAN", "starting_structure": "a calculated one from the Open Quantum Materials Database"}, "values": {"unscreened_plasma_energy_of_free_electrons_eV": 3.33, "least_unscreened_plasma_energy_over_polarisations_eV": 3.28, "polarisation_of_plasmon_and_onset": "none, as they are those of the mean ε", "lowest_plasmon_eV": 10.97, "interband_onset_eV": null, "reflectance_percent": {"450 nm": 55, "550 nm": 59, "633 nm": 61, "650 nm": 62}, "permittivity_at_633_nm": {"ε1": -6.7, "ε2": 21}, "interband_ε2": {"0.5 eV": 85, "0.75 eV": 53, "1 eV": 42, "1.25 eV": 28, "1.5 eV": 26, "2 eV": 20, "3 eV": 9.3, "5 eV": 5.7}, "plasmonic_quality_−ε1/ε2_at_633_nm": 0.32, "colour_CIELAB": {"L*": 81, "a*": 1, "b*": 4, "C*": 4}, "sunlight_absorbed_by_an_opaque_piece_percent": 38, "daylight_through_a_10_nm_film_percent": 25, "width_of_hyperbolic_range_eV": 0.0, "absorption_of_a_small_sphere_in_water_um2_per_um3": {"400 to 700 nm": 19, "700 to 1350 nm": 4.8}, "mean_interband_ε2_from_800_to_2500_nm": 43}, "ground_state": {"method": "r²SCAN", "program": "dft", "energy_above_hull_meV_per_atom": 29, "magnetic_order": "none"}, "notes_on_the_results": {"notes": ["The free electrons' plasma energy is 3.33 eV (3.3 across c and 3.4 along c). With the transitions between bands, the lowest plasmon lies at 10.97 eV, where the mean ε₁ rises through zero and ε₂, with the free electrons' part, is 0.83.", "The mean ε₂ of the transitions between bands is already over 1 at 0.3 eV, the lowest energy that is looked at, so no onset is given. A clear window, in which it stays under 1 just above the plasmon, is looked for only where the plasmon lies under 5 eV.", "The absorption of a small sphere of it in water has no strong, clear peak between 0.5 and 5 eV, but rises to 92 μm² per μm³ by 5 eV. The sphere's plasmon needs ε₁ near −3.5 and a small ε₂.", "From 0.66 eV to 1.76 eV, ε₁ is negative for one polarisation and positive for another, and that is the widest of several such stretches. But to count as hyperbolic it has to be larger in size than ε₂ in both, and no such range is 0.05 eV wide. Within that stretch it comes nearest at 1.12 eV, where ε is −24 + 33i across c and 12 + 32i along c.", "The remaining notes are on the crystal's structure and ground state.", "The crystal lies 29 meV per atom above another structure of this formula, one from Alexandria in space group Cmmm."]}, "run_times": {"this_property": ["r²SCAN single point with independent-particle optics (10 atoms, 256 k-points, 210 bands, k·p interpolation between the k-points): 2.2 min on 4 vCPUs (AMD EPYC)."]}}